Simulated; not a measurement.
{"formula": "RbBO2", "space_group": "R-3c", "property": "Bader charges", "method": {"name": "r²SCAN, with Bader's analysis of the density", "program": "our DFT code", "known_error": "In our tests on over 100 crystals, our DFT code's and VASP's mean charges of an element differed by 0.01 e in the median, and by about 0.3 e at most, in perchlorates, where our DFT code's match a calculation with all the electrons."}, "notes": ["A Bader charge is not an oxidation state: in a salt it's usually smaller, and in an alloy it also counts how the atoms share the space.", "Our own script averages the atoms' charges, and gives any maximum of the density on a bond between two like atoms of a non-metal or metalloid to those atoms.", "The remaining notes are on the crystal's structure and ground state.", "The gap in r²SCAN is typically 20 to 30% too narrow, by our tests."], "values": {"mean_charges_e": {"Rb": 0.87, "B": 2.4, "O": -1.64}, "mean_basin_volumes_Å3": {"Rb": 25.5, "B": 1.8, "O": 18.6}}, "structure": {"cell": {"a": 13.178, "c": 7.719}, "sites": [["Rb", "18e", 0.4388, 0, 0.25], ["B", "18e", 0.1097, 0, 0.25], ["O", "18e", 0.2096, 0, 0.25], ["O", "18e", 0.8952, 0, 0.25]], "relaxed_in": "r²SCAN", "starting_structure": "a measured one from the Crystallography Open Database"}, "ground_state": {"method": "r²SCAN", "program": "our DFT code", "energy_above_hull_meV_per_atom": 0, "magnetic_order": "none"}, "run_times": {"this_property": ["Our DFT code, r²SCAN single point with Bader charges (24 atoms, 5×5×5 k-mesh): 23 s on 4 vCPUs (AMD EPYC)."]}}